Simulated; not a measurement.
{"formula": "Ti3PtAl2N", "space_group": "Fd-3m", "property": "optical response and colour of a metal", "method": {"name": "r²SCAN", "program": "dft", "known_error": "In our tests on 21 metals, its reflectance near 633 nm missed the measured one by 4 percentage points in the median, but by 19 to 28 in copper, TiN and AuAl₂, and in an earlier test by 38 in VN."}, "notes": ["The spectrum is that of independent particles, without local fields or spin–orbit coupling. The free electrons' damping isn't calculated, but taken as 0.1 eV. The transitions between bands are smeared by 0.1 eV, and their lifetimes, which would smooth peaks and dips, are left out.", "A reflectance is a flat surface's at normal incidence, and the colour is that of its mirror reflection in daylight. They and ε are means over polarisations. The film is free-standing and has that mean ε, and the sunlight is AM1.5G. The sphere is far smaller than the wavelength, and a value for a range is a mean over photon energy.", "The lowest plasmon is taken as the first energy at which ε₁ rises through zero with an ε₂ under 2, or under 5 if that zero is sharp. The strongest peak of energy loss can lie far higher. Over 8 eV ε₁ often grazes zero, so the plasmon can be many eV wide, and another zero could have counted. Its energy hasn't been tested against measurement."], "structure": {"origin_choice": 2, "cell": {"a": 11.523}, "sites": [["Ti", "48f", 0.4426, 0.125, 0.125], ["Pt", "16c", 0, 0, 0], ["Al", "32e", 0.2097, 0.2097, 0.2097], ["N", "16d", 0.5, 0.5, 0.5]], "relaxed_in": "r²SCAN", "starting_structure": "a guess, made by putting other elements into another crystal's structure, and relaxing or resizing it with learned potentials"}, "values": {"unscreened_plasma_energy_of_free_electrons_eV": 1.87, "lowest_plasmon_eV": 18.18, "interband_onset_eV": null, "reflectance_percent": {"450 nm": 40, "550 nm": 47, "633 nm": 56, "650 nm": 57}, "permittivity_at_633_nm": {"ε1": -3.4, "ε2": 19}, "interband_ε2": {"0.5 eV": 58, "0.75 eV": 54, "1 eV": 43, "1.25 eV": 27, "1.5 eV": 28, "2 eV": 17, "3 eV": 12, "5 eV": 9.4}, "plasmonic_quality_−ε1/ε2_at_633_nm": 0.19, "colour_CIELAB": {"L*": 75, "a*": 3, "b*": 8, "C*": 8}, "sunlight_absorbed_by_an_opaque_piece_percent": 45, "daylight_through_a_10_nm_film_percent": 30, "absorption_of_a_small_sphere_in_water_um2_per_um3": {"400 to 700 nm": 17, "700 to 1350 nm": 4.9}, "mean_interband_ε2_from_800_to_2500_nm": 41}, "ground_state": {"method": "r²SCAN", "program": "dft", "energy_above_hull_meV_per_atom": 0, "magnetic_order": "none"}, "notes_on_the_results": {"notes": ["The mean ε₁ first rises through zero at 0.12 eV, but with an ε₂ of 227 that is too damped to count as a plasmon. The lowest zero that is sharp, or has little loss, is the plasmon at 18.18 eV.", "The mean ε₂ of the transitions between bands is already over 1 at 0.3 eV, the lowest energy that is looked at, so no onset is given. A clear window, in which it stays under 1 just above the plasmon, is looked for only where the plasmon lies under 5 eV.", "The absorption of a small sphere of it in water has no strong, clear peak between 0.5 and 5 eV, but rises to 48 μm² per μm³ by 5 eV. The sphere's plasmon needs ε₁ near −3.5 and a small ε₂."]}, "run_times": {"this_property": ["r²SCAN single point with independent-particle optics (28 atoms, 6×6×6 k-mesh, 330 bands, k·p interpolation between the k-points): 3.9 min on 4 vCPUs (Intel Xeon)."]}}